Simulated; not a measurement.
{"formula": "MgIn4Sn4", "space_group": "I4/mmm", "property": "plasma frequency and Fermi velocity", "method": {"name": "r²SCAN", "program": "The DFT code and BoltzTraP2 26.3.1", "known_error": "In our tests on 28 metals, its plasma frequencies missed the measured ones by 13% in the median and were mostly too high, most of all in the magnets Fe and FeSn, at 1.7 and 2.6 times the measured."}, "notes": ["BoltzTraP2 interpolated the bands from 4305 irreducible k-points. The sums over the Fermi surface are at 300 K, without spin–orbit coupling. The plasma frequency is Drude's, unscreened. All electrons are taken to have one mean free path λ, which isn't calculated. Correlations that make electrons heavier are left out.", "The remaining notes are on the crystal's structure and ground state.", "r²SCAN puts grey tin, the reference for Sn, about 0.1 eV per atom too far below white tin, the metal (against the real difference in Mehl et al., arXiv:2010.07168). So a metal's formation energy can be about 0.1 eV too high for each Sn atom, as our fit to measured intermetallics also finds, with a wide scatter. That changes its energy above the hull only where elemental Sn is a competing phase."], "structure": {"cell": {"a": 10.344, "c": 4.401}, "sites": [["Mg", "2a", 0, 0, 0], ["In", "8i", 0.3296, 0, 0], ["Sn", "8h", 0.341, 0.341, 0]], "relaxed_in": "r²SCAN", "starting_structure": "a calculated one from the Alexandria database"}, "values": {"plasma_frequency_eV": 7.3, "rms_fermi_velocity_1e5_m_per_s": 10.6, "resistivity_times_mean_free_path_1e-16_ohm_m2": 10.3, "lowest_plasma_frequency_eV": 6.91, "highest_plasma_frequency_eV": 7.49, "resistivity_times_mean_free_path_along_best_axis_1e-16_ohm_m2": 9.93, "resistivity_times_mean_free_path_along_worst_axis_1e-16_ohm_m2": 11.2}, "ground_state": {"method": "r²SCAN", "program": "dft", "energy_above_hull_meV_per_atom": 118, "magnetic_order": "none"}, "notes_on_the_results": {"notes": ["The plasma frequency is 7.49 eV in the ab plane and 6.91 along c, with a root mean square of 7.30. On their own k-mesh, these sums have 0.47 states per eV and atom at the Fermi level.", "The resistivity times λ is 9.93 × 10⁻¹⁶ Ω m² in the ab plane and 11.2 along c, with a harmonic mean of 10.3."]}, "run_times": {"this_property": ["r²SCAN single point with band energies (9 atoms, 180 k-points, bands at 48 k-points): 16 s on 4 vCPUs (AMD EPYC).", "r²SCAN single point with band energies, 11 runs (9 atoms, 180 k-points): from 9 s (bands at 110 k-points) to 51 s (bands at 2,153 k-points) on 16 vCPUs (AMD EPYC), summing to 4.4 min.", "BoltzTraP2, band interpolation and Boltzmann transport, 5 runs (9 atoms): from 15 s (9 bands, 110 irreducible k-points) to 42 s (9 bands, 1,595 irreducible k-points) on 4 vCPUs (AMD EPYC), summing to 2.2 min.", "BoltzTraP2, band interpolation and Boltzmann transport (9 atoms, 9 bands, 4,305 irreducible k-points): 1.8 min on 32 vCPUs (AMD EPYC).", "Together these used 2.3 vCPU-hours."]}}